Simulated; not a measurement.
{"formula": "Pb3BiV3O12", "space_group": "Cc", "property": "the band gap in LAK, TASK, mTASK or HLE17, semilocal stand-ins for a hybrid", "method": {"name": "a meta-GGA made for gaps, starting from the crystal as relaxed in r²SCAN", "program": "VASP 6.6.1", "settings": {"functional": "HLE17"}, "run_in": "HLE17", "in_general": "Each meta-GGA is self-consistent on the ground state's structure and magnetic order, without spin–orbit coupling. Against measured gaps, our mean signed errors for s–p semiconductors and for insulators over 4.5 eV were: TASK +0.1 and −0.5 eV, mTASK +0.4 and +0.5, LAK −0.2 and −2.4, HLE17 −0.3 and −1.7, and r²SCAN −0.6 and −2.5. All were low for oxides with empty d shells, and TASK averaged −0.7 in oxides and fluorides. VASP gives the levels, and our own scripts find the band edges. Any check in GPAW calls Libxc through a wrapper of our own for LAK and HLE17, and makes some of its PAW files afresh.", "caveats": ["HLE17's authors scaled its exchange and correlation empirically, partly to match semiconductors' measured band gaps, and this crystal may have been among those used.", "The real crystal is cubic, with Pb and Bi mixed on one site. This is an ordered model of it."]}, "values": {"band_gap_in_HLE17_in_eV": 2.62, "excess_of_the_least_direct_gap_over_the_band_gap_in_HLE17_in_eV": 0.08}, "structure": {"cell": {"a": 10.793, "b": 15.259, "c": 9.339, "beta": 125.29}, "sites": [["Pb", "4a", 0, -0.0011, 0], ["Pb", "4a", 0.0828, 0.4217, 0.3463], ["Pb", "4a", 0.0958, 0.2506, 0.6848], ["Bi", "4a", 0.3375, 0.1646, 0.3456], ["V", "4a", 0.2526, 0.3719, 0.0987], ["V", "4a", 0.3135, 0.0628, 0.9693], ["V", "4a", 0.4429, 0.3104, 0.7148], ["O", "4a", 0.0514, 0.1165, 0.1912], ["O", "4a", 0.068, 0.3469, 0.9228], ["O", "4a", 0.1491, 0.0799, 0.7709], ["O", "4a", 0.2529, 0.3288, 0.5703], ["O", "4a", 0.2594, 0.4041, 0.2769], ["O", "4a", 0.2826, 0.0776, 0.1304], ["O", "4a", 0.3141, 0.4564, 0.037], ["O", "4a", 0.3626, 0.2798, 0.1536], ["O", "4a", 0.3806, 0.0427, 0.4876], ["O", "4a", 0.4449, 0.1335, 0.9941], ["O", "4a", 0.4794, 0.2067, 0.6742], ["O", "4a", 0.4879, 0.3211, 0.9214]], "relaxed_in": "r²SCAN", "starting_structure": "a calculated one from the Materials Project"}, "notes_on_the_results": {"notes": ["Band gap in HLE17, by VASP, on the structure that r²SCAN gave: 2.62 eV, indirect, from the zone-boundary point k = (1, 0, −0.5) to the zone-boundary point k = (0, 1, 0). The least direct gap is 2.70 eV, at a point near k = (0.03, 1, −0.43). Here k is in the reciprocal axes of the conventional cell.", "Band gap in r²SCAN itself, by our DFT code in the ground state: 2.87 eV, indirect, from the zone-boundary point k = (1, 0, −0.5) to a point near k = (0, 0.5, 0)."]}, "run_times": {"this_calculation": ["VASP, HLE17 ground state and band-edge search (38 atoms, 3×3×3 k-mesh): 68 min on 16 vCPUs (AMD EPYC)."]}}